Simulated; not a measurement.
{"formula": "KNaHfTe3", "space_group": "C2/m", "property": "electric field gradients and quadrupole couplings", "method": {"name": "r²SCAN+rVV10", "program": "dft", "known_error": "In our tests on 74 crystals, 83 quadrupole couplings of various elements lay typically 10% from the measured ones, and within 25% four times in five, though small ones can be far off."}, "notes": ["The gradients are for atoms at rest. Vzz is the tensor's principal value of largest size. A coupling is the size of eQVzz/h, for the isotope's tabulated quadrupole moment Q (Stone, IAEA, INDC(NDS)-0833, 2021). A site's number counts its element's sites in the structure's order.", "Spin–orbit coupling is left out, which can move the gradients at and beside Hf and Te. In our tests it moved some heavy elements' by next to nothing, and Bi's in Bi₂Se₃ by over half.", "The remaining notes are on the crystal's structure and ground state.", "The gap in r²SCAN+rVV10 is typically 20 to 30% too narrow, by our tests.", "With spin–orbit coupling a gap in r²SCAN+rVV10 is usually too narrow, so it needn't be nearer the real one than the gap without."], "values": {"sites": {"K": {"Vzz_1e21_V_per_m2": -0.94, "asymmetry": 0.09, "isotope": "39K", "quadrupole_coupling_size_MHz": 1.38, "highest_NQR_line_MHz": 0.688}, "Na1": {"Vzz_1e21_V_per_m2": -1.03, "asymmetry": 0.11, "Vzz_axis": "towards a neighbouring Te", "isotope": "23Na", "quadrupole_coupling_size_MHz": 2.59, "highest_NQR_line_MHz": 1.3}, "Na2": {"Vzz_1e21_V_per_m2": 0.29, "asymmetry": 0.14, "Vzz_axis": "towards a neighbouring Te", "isotope": "23Na", "quadrupole_coupling_size_MHz": 0.73, "highest_NQR_line_MHz": 0.366}, "Hf": {"Vzz_1e21_V_per_m2": -2.52, "asymmetry": 0.27, "isotope": "177Hf", "quadrupole_coupling_size_MHz": 206, "highest_NQR_line_MHz": 43.7}, "Te1": {"Vzz_1e21_V_per_m2": -6.89, "asymmetry": 0.71}, "Te2": {"Vzz_1e21_V_per_m2": -7.41, "asymmetry": 0.57}}}, "structure": {"cell": {"a": 7.565, "b": 12.928, "c": 8.162, "beta": 106.84}, "sites": [["K", "4g", 0, 0.3455, 0], ["Na", "2a", 0, 0, 0], ["Na", "2d", 0, 0.5, 0.5], ["Hf", "4h", 0, 0.1701, 0.5], ["Te", "4i", 0.1958, 0, 0.7113], ["Te", "8j", 0.2485, 0.3226, 0.7088]], "relaxed_in": "r²SCAN+rVV10", "starting_structure": "a calculated one from the Open Quantum Materials Database"}, "ground_state": {"method": "r²SCAN+rVV10", "program": "dft", "energy_above_hull_meV_per_atom": 5, "magnetic_order": "none"}, "run_times": {"this_property": ["r²SCAN+rVV10 single point with electric field gradients (12 atoms, 96 k-points): 19 s on 16 vCPUs (Intel Xeon)."]}}